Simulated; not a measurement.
{"formula": "Tl4Sn5S12", "space_group": "P-1", "property": "refractive index and optical absorption", "method": {"name": "r²SCAN+rVV10 by independent particles, moved to HSE06's gap, without excitons, local fields, phonons or spin–orbit coupling", "program": "dft", "known_error": "In our tests on 54 crystals with direct gaps over 1.2 eV, it missed the refractive index measured below the gap by 3% on average, while Abbe numbers were about a quarter too high, and absorption near the edge was often only half the measured."}, "notes": ["If p, d or f levels of Tl form a band edge, spin–orbit coupling mixes them, which can brighten a weak or forbidden transition, though not one that parity forbids, and can shrink the spread between polarisations.", "The onsets share the error of HSE06's gap. In our tests on 150 semiconductors to which it gave 1 to 4 eV, HSE06 missed the measured gap by 0.3 eV on average, and was up to about 1 eV too narrow in ionic ones.", "Coordinates of k are in the reciprocal axes of the conventional cell.", "The remaining notes are on the crystal's structure and ground state.", "The gap in r²SCAN+rVV10 is typically 20 to 30% too narrow, by our tests."], "structure": {"cell": {"a": 7.348, "b": 9.588, "c": 17.067, "alpha": 104.84, "beta": 89.98, "gamma": 112.2}, "sites": [["Tl", "2i", 0.0861, 0.364, 0.3891], ["Tl", "2i", 0.1241, 0.0174, 0.8525], ["Tl", "2i", 0.1906, 0.7286, 0.2946], ["Tl", "2i", 0.3909, 0.0239, 0.1472], ["Sn", "2i", 0.172, 0.069, 0.5859], ["Sn", "2i", 0.1895, 0.63, 0.9465], ["Sn", "2i", 0.3133, 0.3786, 0.0589], ["Sn", "2i", 0.3872, 0.5345, 0.7281], ["Sn", "2i", 0.4805, 0.1764, 0.4069], ["S", "2i", 0.0269, 0.8177, 0.4772], ["S", "2i", 0.0339, 0.827, 0.984], ["S", "2i", 0.1638, 0.5895, 0.0933], ["S", "2i", 0.1646, 0.0594, 0.3294], ["S", "2i", 0.1939, 0.6685, 0.8016], ["S", "2i", 0.2316, 0.2634, 0.7244], ["S", "2i", 0.2826, 0.3435, 0.2038], ["S", "2i", 0.3113, 0.9342, 0.6724], ["S", "2i", 0.3291, 0.4158, 0.9123], ["S", "2i", 0.3815, 0.5459, 0.5886], ["S", "2i", 0.4582, 0.173, 0.0094], ["S", "2i", 0.4892, 0.7952, 0.4503]], "relaxed_in": "r²SCAN+rVV10", "starting_structure": "a measured one from the Crystallography Open Database"}, "values": {"refractive_index_at_long_wavelengths": 2.7, "electronic_permittivity": 7.27, "refractive_index_at_589_nm": 2.98, "refractive_index_at_589_nm_by_polarisation": {"along a": 2.92, "at 21° from b": 2.98, "nearly perpendicular to the ab plane": 3.04}, "birefringence_at_long_wavelengths": 0.074, "birefringence_at_589_nm": 0.117, "abbe_number": null, "onset_of_direct_absorption_at_1_per_μm_eV": 2.38, "onset_above_band_gap_eV": 0.3, "onset_of_direct_absorption_at_10_per_μm_eV": 2.91, "direct_absorption_at_589_nm_per_μm": 0, "efficiency_of_an_ideal_solar_cell_0.5_μm_thick_by_direct_absorption_percent": 13.4}, "ground_state": {"method": "r²SCAN+rVV10", "program": "dft", "energy_above_hull_meV_per_atom": 15, "magnetic_order": "none"}, "notes_on_the_results": {"notes": ["Every transition is moved up by 0.54 eV, which makes the least direct gap 2.15 eV, as in HSE06. The band gap in HSE06 is 2.08 eV, and without phonons nothing is absorbed between the two.", "The transition across r²SCAN+rVV10's least direct gap, at a point near k = (0.01, 0.25, −0.18), is weak: its Kane energy 2|p|²/m is 0.02 eV, as a mean over polarisations. The first transition at that point whose mean Kane energy is 1 eV or more lies 0.98 eV higher.", "Some polarisation reaches 1 per μm at 2.32 eV, and at 2.53 eV all of them do, a spread of 0.21 eV. The first polarisation lies at 39° from a and the last nearly perpendicular to the bc plane, 54° apart.", "Up to 9 eV, the mean ε₂, smoothed by 0.1 eV, has a peak of 12 at 5.7 eV.", "The mean index rises by 0.3166 from 656 to 486 nm, for an Abbe number of 6.3, which doesn't count, since the crystal absorbs at or near those wavelengths.", "Sunlight (AM1.5G) offers 12.9 mA/cm² above the band gap of 2.08 eV, of which a film 500 nm thick on a mirror, with no reflection at its front, absorbs 8.2 by direct transitions. With only the radiative loss of a perfect absorber with that gap, a film's efficiency would be 13.4%."]}, "run_times": {"this_property": ["HSE06 single point with band energies (42 atoms, 6 k-points, bands at 8 k-points): 58 s on 32 vCPUs (AMD EPYC).", "r²SCAN+rVV10 single point with independent-particle optics (42 atoms, 18 k-points, 387 bands, k·p interpolation between the k-points): 78 s on 16 vCPUs (AMD EPYC).", "r²SCAN+rVV10 single point with independent-particle optics (42 atoms, 18 k-points, 1 k-point for the optics, 73 empty bands): 53 s on 16 vCPUs (AMD EPYC).", "Together these used 66 vCPU-minutes."]}}